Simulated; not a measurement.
{"series": "Responses to fields and strains: Al0.75Sc0.25N with n Y on cation sites, in a cell of 48 formula units, as a film at -2% strain", "what_changes": "the number n", "about": "These values are gathered from the members' own records, and the series may have further members that aren't given here. A pair of members is compared in the methods that have both. The methods disagree on it if two put it in opposite orders, each by more than any stated margin, and it's otherwise too close to tell if one is within that margin. Signs are counted likewise. A percentage is null where the mean size is within the margin. Agreement between methods doesn't show that they're right.", "quantities": [{"quantity": "the wurtzite phase's static permittivity along c", "methods_and_checks": ["DFT, for one domain at 0 K, from structures that the learned potential PET-MAD proposed. Each functional has its own relaxations. Against measurements, the static permittivity of stress-free cells in r²SCAN+rVV10 had errors of −35 to +15% (9 values) in AlN and its alloys."], "members": [{"member": "n = 0 (Al36Sc12N48)", "r²SCAN+rVV10": 10.96, "r²SCAN": 10.99, "PBEsol": 11.65, "LDA": 11.43}, {"member": "n = 4 (Al32Sc12Y4N48)", "r²SCAN+rVV10": 12.16, "r²SCAN": 12.19, "PBEsol": 12.94, "LDA": 12.73}, {"member": "n = 8 (Al28Sc12Y8N48)", "r²SCAN+rVV10": 13.13, "r²SCAN": 13.16, "PBEsol": 13.98, "LDA": 13.77}], "agreement": {"margin": 0.05, "all methods": {"on_each_member's_sign": {"agree": 3, "disagree": 0}, "on_each_pair's_order": {"agree": 3, "disagree": 0}}, "r²SCAN against r²SCAN+rVV10": {"on_each_member's_sign": {"agree": 3, "disagree": 0}, "on_each_pair's_order": {"agree": 3, "disagree": 0}, "mean_difference": 0.03, "mean_absolute_difference_as_percent_of_the_mean_size": 0.2, "mean_absolute_difference_in_changes_between_members_as_percent_of_their_mean_size": 0.0}, "PBEsol against r²SCAN+rVV10": {"on_each_member's_sign": {"agree": 3, "disagree": 0}, "on_each_pair's_order": {"agree": 3, "disagree": 0}, "mean_difference": 0.773, "mean_absolute_difference_as_percent_of_the_mean_size": 6.4, "mean_absolute_difference_in_changes_between_members_as_percent_of_their_mean_size": 7.4}, "LDA against r²SCAN+rVV10": {"on_each_member's_sign": {"agree": 3, "disagree": 0}, "on_each_pair's_order": {"agree": 3, "disagree": 0}, "mean_difference": 0.56, "mean_absolute_difference_as_percent_of_the_mean_size": 4.6, "mean_absolute_difference_in_changes_between_members_as_percent_of_their_mean_size": 7.8}}}, {"quantity": "the wurtzite phase's e33, in C/m²", "methods_and_checks": ["DFT, for one domain at 0 K, from structures that the learned potential PET-MAD proposed. Each functional has its own relaxations. Against measurements, the constants e of stress-free cells in r²SCAN+rVV10 had errors of −13 to +24% (14 values) in AlN and its alloys."], "members": [{"member": "n = 0 (Al36Sc12N48)", "r²SCAN+rVV10": 1.66, "r²SCAN": 1.59, "PBEsol": 1.72, "LDA": 1.83}, {"member": "n = 4 (Al32Sc12Y4N48)", "r²SCAN+rVV10": 1.86, "r²SCAN": 1.79, "PBEsol": 1.96, "LDA": 2.08}, {"member": "n = 8 (Al28Sc12Y8N48)", "r²SCAN+rVV10": 2.0, "r²SCAN": 1.91, "PBEsol": 2.12, "LDA": 2.25}], "agreement": {"margin": 0.015, "all methods": {"on_each_member's_sign": {"agree": 3, "disagree": 0}, "on_each_pair's_order": {"agree": 3, "disagree": 0}}, "r²SCAN against r²SCAN+rVV10": {"on_each_member's_sign": {"agree": 3, "disagree": 0}, "on_each_pair's_order": {"agree": 3, "disagree": 0}, "mean_difference": -0.0767, "mean_absolute_difference_as_percent_of_the_mean_size": 4.2, "mean_absolute_difference_in_changes_between_members_as_percent_of_their_mean_size": 5.9}, "PBEsol against r²SCAN+rVV10": {"on_each_member's_sign": {"agree": 3, "disagree": 0}, "on_each_pair's_order": {"agree": 3, "disagree": 0}, "mean_difference": 0.0933, "mean_absolute_difference_as_percent_of_the_mean_size": 5.1, "mean_absolute_difference_in_changes_between_members_as_percent_of_their_mean_size": 17.6}, "LDA against r²SCAN+rVV10": {"on_each_member's_sign": {"agree": 3, "disagree": 0}, "on_each_pair's_order": {"agree": 3, "disagree": 0}, "mean_difference": 0.213, "mean_absolute_difference_as_percent_of_the_mean_size": 11.6, "mean_absolute_difference_in_changes_between_members_as_percent_of_their_mean_size": 23.5}}}, {"quantity": "the wurtzite phase's d33 with its plane clamped, in pm/V", "methods_and_checks": ["DFT, for one domain at 0 K, from structures that the learned potential PET-MAD proposed. Each functional has its own relaxations. Against measurements, the constants d of stress-free cells in r²SCAN+rVV10 had errors of −22 to +28% (9 values) in AlN and its alloys."], "members": [{"member": "n = 0 (Al36Sc12N48)", "r²SCAN+rVV10": 5.49, "r²SCAN": 5.25, "PBEsol": 6.19, "LDA": 6.37}, {"member": "n = 4 (Al32Sc12Y4N48)", "r²SCAN+rVV10": 7.11, "r²SCAN": 6.81, "PBEsol": 8.17, "LDA": 8.38}, {"member": "n = 8 (Al28Sc12Y8N48)", "r²SCAN+rVV10": 8.83, "r²SCAN": 8.38, "PBEsol": 10.29, "LDA": 10.63}], "agreement": {"margin": 0.05, "all methods": {"on_each_member's_sign": {"agree": 3, "disagree": 0}, "on_each_pair's_order": {"agree": 3, "disagree": 0}}, "r²SCAN against r²SCAN+rVV10": {"on_each_member's_sign": {"agree": 3, "disagree": 0}, "on_each_pair's_order": {"agree": 3, "disagree": 0}, "mean_difference": -0.33, "mean_absolute_difference_as_percent_of_the_mean_size": 4.6, "mean_absolute_difference_in_changes_between_members_as_percent_of_their_mean_size": 6.3}, "PBEsol against r²SCAN+rVV10": {"on_each_member's_sign": {"agree": 3, "disagree": 0}, "on_each_pair's_order": {"agree": 3, "disagree": 0}, "mean_difference": 1.07, "mean_absolute_difference_as_percent_of_the_mean_size": 15.0, "mean_absolute_difference_in_changes_between_members_as_percent_of_their_mean_size": 22.8}, "LDA against r²SCAN+rVV10": {"on_each_member's_sign": {"agree": 3, "disagree": 0}, "on_each_pair's_order": {"agree": 3, "disagree": 0}, "mean_difference": 1.32, "mean_absolute_difference_as_percent_of_the_mean_size": 18.4, "mean_absolute_difference_in_changes_between_members_as_percent_of_their_mean_size": 27.5}}}, {"quantity": "the wurtzite phase's thickness coupling kt², in %", "methods_and_checks": ["DFT, for one domain at 0 K, from structures that the learned potential PET-MAD proposed. Each functional has its own relaxations. Against measurements, the coupling of stress-free cells in r²SCAN+rVV10 had errors of −4 to +94% (7 values) in AlN and its alloys."], "members": [{"member": "n = 0 (Al36Sc12N48)", "r²SCAN+rVV10": 8.6, "r²SCAN": 7.9, "PBEsol": 9.4, "LDA": 10.3}, {"member": "n = 4 (Al32Sc12Y4N48)", "r²SCAN+rVV10": 11.0, "r²SCAN": 10.1, "PBEsol": 12.3, "LDA": 13.4}, {"member": "n = 8 (Al28Sc12Y8N48)", "r²SCAN+rVV10": 13.2, "r²SCAN": 12.1, "PBEsol": 15.0, "LDA": 16.4}], "agreement": {"margin": 0.15, "all methods": {"on_each_member's_sign": {"agree": 3, "disagree": 0}, "on_each_pair's_order": {"agree": 3, "disagree": 0}}, "r²SCAN against r²SCAN+rVV10": {"on_each_member's_sign": {"agree": 3, "disagree": 0}, "on_each_pair's_order": {"agree": 3, "disagree": 0}, "mean_difference": -0.9, "mean_absolute_difference_as_percent_of_the_mean_size": 8.2, "mean_absolute_difference_in_changes_between_members_as_percent_of_their_mean_size": 8.7}, "PBEsol against r²SCAN+rVV10": {"on_each_member's_sign": {"agree": 3, "disagree": 0}, "on_each_pair's_order": {"agree": 3, "disagree": 0}, "mean_difference": 1.3, "mean_absolute_difference_as_percent_of_the_mean_size": 11.9, "mean_absolute_difference_in_changes_between_members_as_percent_of_their_mean_size": 21.7}, "LDA against r²SCAN+rVV10": {"on_each_member's_sign": {"agree": 3, "disagree": 0}, "on_each_pair's_order": {"agree": 3, "disagree": 0}, "mean_difference": 2.43, "mean_absolute_difference_as_percent_of_the_mean_size": 22.3, "mean_absolute_difference_in_changes_between_members_as_percent_of_their_mean_size": 32.6}}}, {"quantity": "the wurtzite phase's C33, in GPa", "methods_and_checks": ["DFT, for one domain at 0 K, from structures that the learned potential PET-MAD proposed. Each functional has its own relaxations. Against measurements, the stiffness of stress-free cells in r²SCAN+rVV10 had errors of −16 to +14% (19 values) in AlN and its alloys."], "members": [{"member": "n = 0 (Al36Sc12N48)", "r²SCAN+rVV10": 302.0, "r²SCAN": 303.0, "PBEsol": 278.0, "LDA": 287.0}, {"member": "n = 4 (Al32Sc12Y4N48)", "r²SCAN+rVV10": 262.0, "r²SCAN": 263.0, "PBEsol": 240.0, "LDA": 248.0}, {"member": "n = 8 (Al28Sc12Y8N48)", "r²SCAN+rVV10": 227.0, "r²SCAN": 228.0, "PBEsol": 206.0, "LDA": 212.0}], "agreement": {"margin": 1.5, "all methods": {"on_each_member's_sign": {"agree": 3, "disagree": 0}, "on_each_pair's_order": {"agree": 3, "disagree": 0}}, "r²SCAN against r²SCAN+rVV10": {"on_each_member's_sign": {"agree": 3, "disagree": 0}, "on_each_pair's_order": {"agree": 3, "disagree": 0}, "mean_difference": 1.0, "mean_absolute_difference_as_percent_of_the_mean_size": 0.4, "mean_absolute_difference_in_changes_between_members_as_percent_of_their_mean_size": 0.0}, "PBEsol against r²SCAN+rVV10": {"on_each_member's_sign": {"agree": 3, "disagree": 0}, "on_each_pair's_order": {"agree": 3, "disagree": 0}, "mean_difference": -22.3, "mean_absolute_difference_as_percent_of_the_mean_size": 8.5, "mean_absolute_difference_in_changes_between_members_as_percent_of_their_mean_size": 4.0}, "LDA against r²SCAN+rVV10": {"on_each_member's_sign": {"agree": 3, "disagree": 0}, "on_each_pair's_order": {"agree": 3, "disagree": 0}, "mean_difference": -14.7, "mean_absolute_difference_as_percent_of_the_mean_size": 5.6, "mean_absolute_difference_in_changes_between_members_as_percent_of_their_mean_size": 1.3}}}]}